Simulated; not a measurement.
{"formula": "BaSrO2", "space_group": "R-3m", "property": "point defect", "of": {"defect": "Cl on O's site"}, "method": {"name": "r²SCAN supercell at one k-point, searched from several starting structures in PBEsol, relaxed in VASP, given its energies by single points in our DFT code, corrected for its size, and set against HSE06's band edges", "program": "VASP 6.6.1 for the supercells' structures, with our DFT code for their energies, our DFT code for the band edges and the permittivity, and pydefect 0.10.1 for the correction", "known_error": "Twenty donors' levels were 0.15 eV from measured ones on average, but the seven deeper than 0.1 eV were 0.4 off and the worst 1.4; formation energies were 0.5 eV off for Schottky and Frenkel pairs, nearly all in halides, and a like calculation of neutral oxygen vacancies was 0.8 eV off. All those tests but the oxygen vacancies' had VASP's energies for the supercells, and not our DFT code's. The cells weren't relaxed again in our DFT code, which would usually change the energies only slightly."}, "notes": ["Charges from +1 to −1 were calculated, in a supercell of 48 atoms whose images lie 10.0 Å apart. There, at one mean-value k-point, away from Γ, VASP relaxed ten defect structures with PBEsol, and then, with r²SCAN, the best at each charge that the defect held. A relaxation stops, often at its first step in the second functional, once it is predicted to gain under 4 meV more in the first or 8 meV in the second, and that gain is counted. One that runs out of steps may have up to 50 meV left. The size correction (after Kumagai and Oba) uses a static permittivity of 28 to 29 by axis.", "The remaining notes are on the crystal's structure and ground state.", "The gap in r²SCAN is typically 20 to 30% too narrow, by our tests."], "caution": "Some of these results are doubtful; see the notes after them.", "structure": {"cell": {"a": 3.775, "c": 18.621}, "sites": [["Ba", "3a", 0, 0, 0], ["Sr", "3b", 0, 0, 0.5], ["O", "6c", 0, 0, 0.2448]], "relaxed_in": "r²SCAN", "starting_structure": "a calculated one from the Materials Project"}, "values": {"host_band_gap_eV": 4.0, "stable_charges": [1, 0], "further_charges_may_be_stable": true, "transition_levels": [{"charges": "+1/0", "above_valence_band_eV": 3.99, "below_conduction_band_eV": 0.01, "kind": "shallow donor"}], "formation_energy_with_fermi_level_at_valence_band_top_eV": {"+1": -2.43, "0": 1.56}, "formation_energy_with_fermi_level_in_mid_gap_eV": -0.43, "growth_for_these_energies": {"favours_the_defect": "most", "chemical_potentials_from_elements_at_0_K_eV": {"Cl": -4.55, "O": -5.46}, "in_equilibrium_with": ["the phases into which the crystal would decompose, in its place", "solid BaO from the Materials Project", "solid Ba₂O from our own calculations", "solid Ba₂OCl₂ (structure by analogy)"]}}, "ground_state": {"method": "r²SCAN", "program": "our DFT code", "energy_above_hull_meV_per_atom": 23, "magnetic_order": "none"}, "notes_on_the_results": {"notes": ["Aligned by the mean electrostatic potential, HSE06's valence-band top lies 0.74 eV below r²SCAN's, and its conduction-band bottom 0.32 eV above r²SCAN's, whose gap is 2.94 eV with the supercell's settings. Unless it is said below, a deep level stays put while those edges move, so its depth changes by that edge's shift.", "The formation energies and levels are from single points in our DFT code with r²SCAN, at the same k-point, on the structures that VASP relaxed: the perfect cell's and the defect's at a charge of +1. The elements' energies are our DFT code's too, as the chemical potentials are. The structures, the spins, the orbitals that decide which states count and the band masses are VASP's. So are r²SCAN's own gap and band edges above.", "The level (+1/0) is shallow: no deeper state of its electron was found by a search that began in PBEsol, and a hydrogen-like model with a calculated band mass of 0.5 free-electron masses binds it by under 0.01 eV.", "At a charge of +1, it has 3 Sr at 2.82 Å and 3 Ba at 3.01 Å, where O had 3 Sr at 2.62 Å and 3 Ba at 2.73 Å.", "These energies put the crystal 23 meV per atom above its competing phases of other formulas, which is within the functional's error, so it is taken as level with them, which narrows the chemical potentials' range or fixes them.", "At a charge of −1 the extra electrons spread widely from each of the search's usual starting structures that settled in PBEsol, whose conduction band lies too low. So four distorted starting structures were relaxed again at a k-point where that band lies 0.52 eV higher. None gave a settled structure with those electrons localised in the gap. A DX centre isn't ruled out.", "Cl₂ and O₂ are taken as no richer than at 1000 K and 1 bar, and all else is at 0 K. With the Fermi level less than 2.43 eV above the valence-band top its energy is below zero, so it would form until it had pushed the Fermi level back.", "Only the nearest neighbours are listed, so longer bonds may be left out. HSE06 often makes so wide a gap too narrow, by a few tenths of an eV or, in the widest, by over 2 eV, so levels may lie further from one edge or both than is given, and one just inside the true gap may be missed. The edges' error also passes into the formation energies of charged states, and of those with a shallow or localised carrier.", "The remaining notes are on the crystal's structure and ground state.", "Learned potentials relaxed some other structures of this formula and put them higher, and DFT didn't calculate them, so one may still be lower."]}, "run_times": {"this_property": ["Our DFT code, r²SCAN single point, 3 runs: from 3 s (4 atoms, 108 k-points) to 35 s (48 atoms, 1 k-point) on 4 vCPUs (Intel Xeon), summing to 57 s.", "Our DFT code, HSE06 single point (4 atoms, 64 k-points): 4 s on 16 vCPUs (AMD EPYC).", "Our DFT code, r²SCAN single point with band energies (4 atoms, 256 k-points, bands at 4 k-points): 4 s on 4 vCPUs (AMD EPYC 9R45).", "Our DFT code, r²SCAN DFPT Γ-point phonons, permittivity and Born charges with their ground state (4 atoms, 108 k-points, further k-points of its own for the field's response): 30 s on 4 vCPUs (Intel Xeon Platinum 8259CL).", "pydefect, finite-size charge corrections, 9 runs: 2 to 3 s each on 4 vCPUs (AMD EPYC), summing to 21 s.", "Its runs, timed or not, include those on the perfect crystal, and any on an element, but not those behind its hull of competing phases."]}}